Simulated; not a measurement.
{"formula": "BaLa2Ir", "space_group": "R-3m", "property": "Mössbauer parameters", "of": {"nucleus": "193Ir"}, "method": {"name": "r²SCAN", "program": "dft", "known_error": "These runs use the DFT code's usual PAW data, as the ground state did."}, "notes": ["The hyperfine field rests on the calculated magnetic order, leaves out its orbital and dipolar parts, which can be as large, and isn't given as a value. It has hardly been tested at this nucleus, and may be several times off.", "Spin–orbit coupling is left out, which can move the gradients at and beside Ir. In our tests it moved some heavy elements' by next to nothing, and Bi's in Bi₂Se₃ by over half.", "The gradients are those of the magnetic state, whose order, uneven filling of the orbitals or slight distortion can give a site a gradient or an asymmetry that the structure's symmetry forbids."], "caution": "The crystal's structure or ground state is in some doubt; see the notes after the results.", "structure": {"cell": {"a": 4.291, "c": 31.184}, "sites": [["Ba", "3a", 0, 0, 0], ["La", "6c", 0, 0, 0.2139], ["Ir", "3b", 0, 0, 0.5]], "relaxed_in": "r²SCAN", "starting_structure": "a calculated one from the Alexandria database"}, "values": {"sites": {"Ir": {"isomer_shift_mm_per_s": 3.71, "quadrupole_splitting_mm_per_s": -0.74, "Vzz_1e21_V_per_m2": -4.8, "asymmetry": 0, "Vzz_axis": "along c", "contact_hyperfine_field_T": null}}}, "ground_state": {"method": "r²SCAN", "program": "dft", "energy_above_hull_meV_per_atom": null, "magnetic_order": "antiferromagnetic"}, "notes_on_the_results": {"notes": ["The parameters are for atoms at rest. Velocities are for the γ ray of 73 keV. The splitting has the sign of eQVzz, for the ground level's tabulated quadrupole moment Q of +751 mb (Stone, IAEA, INDC(NDS)-0833, 2021).", "At Ir, a coarser mesh of k-points changes the quadrupole splitting by 0.05 mm/s.", "At Ir the calculation gives a contact hyperfine field of zero.", "The isomer shift is against Ir metal, from the density at the nucleus by a straight line that is fitted to the measured shifts of 7 sites. So few sites make the known error itself unsure, and five of them are complex ions, which we calculated in salts of our own choice.", "The remaining notes are on the crystal's structure and ground state.", "DFT often gives a metal weak moments that the real one lacks, so this one's may not be real.", "We don't give the energy above the hull, which is in doubt."]}, "run_times": {"this_property": ["r²SCAN single point with electric field gradients (8 atoms, 1,323 k-points, spin-polarised): 3.5 min on 16 vCPUs (Intel Xeon).", "r²SCAN single point with electric field gradients on a coarser k-mesh as a check (8 atoms, 625 k-points, spin-polarised): 9.4 min on 4 vCPUs (Intel Xeon).", "Together these used 94 vCPU-minutes."]}}